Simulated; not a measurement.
{"formula": "Ba4BiAs2", "space_group": "I-42d", "property": "plasma frequency and Fermi velocity", "method": {"name": "r²SCAN+rVV10", "program": "The DFT code and BoltzTraP2 26.3.1", "known_error": "In our tests on 28 metals, its plasma frequencies missed the measured ones by 13% in the median and were mostly too high, most of all in the magnets Fe and FeSn, at 1.7 and 2.6 times the measured."}, "notes": ["BoltzTraP2 interpolated the bands from 120 irreducible k-points. The sums over the Fermi surface are at 300 K, without spin–orbit coupling. The plasma frequency is Drude's, unscreened. All electrons are taken to have one mean free path λ, which isn't calculated. Correlations that make electrons heavier are left out."], "caution": "The crystal's structure or ground state is in some doubt; see the notes after the results.", "values": {"plasma_frequency_eV": 1.49, "rms_fermi_velocity_1e5_m_per_s": 1.64, "resistivity_times_mean_free_path_1e-16_ohm_m2": 43.3, "lowest_plasma_frequency_eV": 1.41, "highest_plasma_frequency_eV": 1.52, "resistivity_times_mean_free_path_along_best_axis_1e-16_ohm_m2": 40.7, "resistivity_times_mean_free_path_along_worst_axis_1e-16_ohm_m2": 49.9}, "structure": {"cell": {"a": 10.161, "c": 10.115}, "sites": [["Ba", "16e", 0.0745, 0.1726, 0.3127], ["Bi", "4a", 0, 0, 0], ["As", "8d", 0.3735, 0.25, 0.125]], "relaxed_in": "r²SCAN+rVV10", "starting_structure": "a calculated one from the Alexandria database"}, "ground_state": {"method": "r²SCAN+rVV10", "program": "dft", "energy_above_hull_meV_per_atom": 58, "magnetic_order": "none"}, "notes_on_the_results": {"notes": ["The plasma frequency is 1.52 eV in the ab plane and 1.41 along c, with a root mean square of 1.49. On their own k-mesh, these sums have 1.18 states per eV and atom at the Fermi level.", "The resistivity times λ is 40.7 × 10⁻¹⁶ Ω m² in the ab plane and 49.9 along c, with a harmonic mean of 43.3.", "The remaining notes are on the crystal's structure and ground state.", "Spin–orbit coupling takes the ground state's density of states at the Fermi level from 1.09 to 0.83 per eV per atom. So large a change may come from a sharp peak, and is then unreliable."]}, "run_times": {"this_property": ["r²SCAN+rVV10 single point with band energies, 5 runs (14 atoms, 96 k-points): from 18 s (bands at 27 k-points) to 1.7 min (bands at 320 k-points) on 16 vCPUs (AMD EPYC), summing to 4.2 min.", "BoltzTraP2, band interpolation and Boltzmann transport, 3 runs (14 atoms, 7 bands): from 2 s (27 irreducible k-points) to 3 s (120 irreducible k-points) on 4 vCPUs (AMD EPYC), summing to 7 s.", "Together these used 68 vCPU-minutes."]}}